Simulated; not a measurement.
{"formula": "C9H3Cl3O3", "space_group": "P2_12_12_1", "property": "orbital make-up of the electronic states", "method": {"name": "r²SCAN+rVV10, with Löwdin's projections of the states", "program": "our DFT code", "known_error": "In our tests on 61 crystals, our DFT code and VASP agreed within 0.05 eV on a centre and 1 point on a share nine times in ten, but another choice of orbitals often changes a share by 10 to 60% of itself, and typically moves a centre by 0.1 eV, or by 0.3 for an early metal's d and 0.7 for a metal's p."}, "notes": ["Our DFT code projects the states on free atoms' orbitals, made orthogonal by Löwdin's method, and our own script averages over energy, so counts and shares are approximate.", "A shell's centre is the mean energy of the middle 80% of its filled states, over all its element's atoms, and its marks are the means around their 10% and 90% points. Its count includes its share of the bonds, so a formally empty shell has one too.", "What a shell has below the lowest energy that is counted, as in the 2s bands of N, O and F, is left out, so its count can be short.", "Energies are from the valence-band top, and states are counted down to −12 eV. A shell may have gaps between its marks, so its centre is a mean and needn't be a level. Weight in a distant band can pull a mark far out, and the centre too.", "The shares of the highest filled and the lowest empty state are means over any states that are degenerate with them. Those within 0.3 eV can differ, since a flatter band nearby can outweigh that state.", "The rest of the states lies in shells that aren't named, such as most elements' outer s, or in no orbital, as between the atoms.", "The remaining notes are on the crystal's structure and ground state.", "In a crystal of molecules, the gap in r²SCAN+rVV10 was typically 35 to 45% narrower than by G₀W₀ in our tests."], "caution": "The crystal's structure or ground state is in some doubt; see the notes after the results.", "structure": {"cell": {"a": 6.255, "b": 7.991, "c": 19.513}, "sites": [["C", "4a", 0.0273, 0.0028, 0.1158], ["C", "4a", 0.0494, 0.748, 0.9337], ["C", "4a", 0.0603, 0.7331, 0.1701], ["C", "4a", 0.1346, 0.1844, 0.3585], ["C", "4a", 0.1335, 0.1631, 0.0997], ["C", "4a", 0.142, 0.8914, 0.1569], ["C", "4a", 0.1718, 0.6073, 0.2125], ["C", "4a", 0.1704, 0.4573, 0.4107], ["C", "4a", 0.249, 0.2963, 0.3988], ["H", "4a", 0.1943, 0.0596, 0.3489], ["H", "4a", 0.2053, 0.07, 0.6777], ["H", "4a", 0.2622, 0.5431, 0.4419], ["O", "4a", 0.0586, 0.1547, 0.5334], ["O", "4a", 0.1229, 0.4638, 0.2177], ["O", "4a", 0.1865, 0.803, 0.614], ["Cl", "4a", 0.0265, 0.8099, 0.4464], ["Cl", "4a", 0.0306, 0.4608, 0.5761], ["Cl", "4a", 0.1054, 0.314, 0.7605]], "relaxed_in": "r²SCAN+rVV10", "starting_structure": "a measured one from the Crystallography Open Database"}, "values": {"filled_shells": {"C 2p": {"electrons_per_atom": 2.5, "centre_eV": -4.65, "lower_mark_eV": -9.4, "upper_mark_eV": -0.6}, "H 1s": {"electrons_per_atom": 0.7, "centre_eV": -5.24, "lower_mark_eV": -9.7, "upper_mark_eV": -3.0}, "O 2p": {"electrons_per_atom": 4.5, "centre_eV": -3.11, "lower_mark_eV": -6.1, "upper_mark_eV": -0.3}, "Cl 3p": {"electrons_per_atom": 5.1, "centre_eV": -1.74, "lower_mark_eV": -5.7, "upper_mark_eV": -0.5}}, "shares_within_0.3_eV_of_the_valence_band_top_percent": {"O 2p": 46, "C 2p": 26, "Cl 3p": 26, "the rest": 2}, "shares_within_0.3_eV_of_the_conduction_band_bottom_percent": {"C 2p": 75, "O 2p": 17, "Cl 3p": 4, "the rest": 4}, "shares_of_the_highest_filled_state_percent": {"O 2p": 61, "Cl 3p": 25, "C 2p": 12, "the rest": 2}, "shares_of_the_lowest_empty_state_percent": {"C 2p": 75, "O 2p": 18, "Cl 3p": 3, "the rest": 4}}, "ground_state": {"method": "r²SCAN+rVV10", "program": "our DFT code", "energy_above_hull_meV_per_atom": 213, "magnetic_order": "none"}, "notes_on_the_results": {"notes": ["The remaining notes are on the crystal's structure and ground state.", "The crystal's relaxation moved far from the starting structure.", "Its volume ends 9% smaller and its cell's c ends 8% shorter than in the measured structure from which it began. The calculation leaves out thermal and zero-point expansion."]}, "run_times": {"this_property": ["Our DFT code, r²SCAN+rVV10 single point with density of states (72 atoms, 48 k-points, 189-point k-mesh for the density of states): 6.4 min on 16 vCPUs (Intel Xeon)."]}}